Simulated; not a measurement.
{"formula": "Sr2ZnS3", "space_group": "Pnma", "property": "point defect", "of": {"defect": "Al on Zn's site"}, "method": {"name": "HSE06 supercell at one k-point, with the atoms held where r²SCAN left them after a search in PBEsol, and corrected for its size", "program": "VASP 6.6.1, with our DFT code for the band gap and the permittivities, and pydefect 0.10.1 for the correction"}, "notes": ["Charges from +1 to −1 were calculated, in a supercell of 96 atoms whose images lie 11.8 Å apart. There, at one mean-value k-point, away from Γ, VASP relaxed ten defect structures with PBEsol, and then, with r²SCAN, the best at each charge that the defect held. A relaxation stops, often at its first step in the second functional, once it is predicted to gain under 4 meV more in the first or 8 meV in the second, and that gain is counted. One that runs out of steps may have up to 50 meV left. The size correction (after Kumagai and Oba) uses a static permittivity of 11.5 to 12.2 by axis.", "Only the nearest neighbours are listed, so longer bonds may be left out.", "The remaining notes are on the crystal's structure and ground state.", "The gap in r²SCAN is typically 20 to 30% too narrow, by our tests."], "caution": "Some of these results are doubtful; see the notes after them.", "values": {"host_band_gap_eV": 3.38, "stable_charges": [1, 0], "further_charges_may_be_stable": true, "transition_levels": [{"charges": "+1/0", "above_valence_band_eV": null, "below_conduction_band_eV": null}]}, "structure": {"cell": {"a": 8.481, "b": 4.072, "c": 16.438}, "sites": [["Sr", "4c", 0.0804, 0.25, 0.2149], ["Sr", "4c", 0.2424, 0.25, 0.9579], ["Zn", "4c", 0.128, 0.25, 0.6338], ["S", "4c", 0.0061, 0.25, 0.4006], ["S", "4c", 0.1812, 0.25, 0.7737], ["S", "4c", 0.3737, 0.25, 0.5719]], "relaxed_in": "r²SCAN", "starting_structure": "a calculated one from the Materials Project"}, "ground_state": {"method": "r²SCAN", "program": "our DFT code", "energy_above_hull_meV_per_atom": 36, "magnetic_order": "none"}, "notes_on_the_results": {"notes": ["VASP then ran HSE06 on three of the defect's structures and on the perfect cell, with the atoms held. Those are the states that were stable in r²SCAN or might become so, and the hybrid hasn't tested any other charge. The valence-band top is the perfect cell's highest level, moved by r²SCAN's step from its k-point to the true top, and the gap of 3.4 eV is HSE06's by our DFT code.", "A carrier is widely spread in the hybrid. In so small a cell its exchange with itself and the size correction then make its level too deep, so that isn't settled.", "As the Fermi level rises through the gap, the defect's charge goes from +1 to 0. (+1/0) isn't settled, and came out 3.25 eV above the valence-band top and 0.13 eV below the conduction-band bottom. No negative state was found to be stable in the gap (though the crossing (0/−1) lies only 0.22 eV inside the conduction band).", "Counting from the valence-band top, the study from r²SCAN's energies, in the same gap, has (+1/0) not settled.", "At a charge of +1, it has 4 S at 2.22 to 2.29 Å, where Zn had 4 S at 2.32 to 2.40 Å. At a charge of 0, with one unpaired electron and 60% of the atoms' spin on three Zn and one Al, it has 4 S at 2.24 to 2.29 Å, where Zn had 4 S at 2.32 to 2.40 Å.", "At a charge of 0 a carrier has a wide orbital, which in so small a cell gains up to 0.06 eV too much by exchange with itself, so it may be bound that much less. At a charge of 0 the structure wasn't relaxed in the hybrid, and may spread the electron too far in so polar a crystal, so its level may be deeper.", "At a charge of −1 the extra electrons spread widely from each of the search's usual starting structures that settled in PBEsol, whose conduction band lies too low. So four distorted starting structures were relaxed again at a k-point where that band lies 0.47 eV higher. The lowest structure that kept those electrons localised wasn't the best at that charge back at the usual k-point. A DX centre isn't ruled out.", "HSE06 often makes so wide a gap too narrow, by a few tenths of an eV or, in the widest, by over 2 eV, so levels may lie further from one edge or both than is given, and one just inside the true gap may be missed."], "on_the_method": {"known_error": "Twenty donors' levels were 0.13 eV from measured ones on average, but the eight deeper than 0.1 eV were 0.3 off and the worst 1.2."}}, "run_times": {"this_property": ["Our DFT code, r²SCAN single point (24 atoms, 16 k-points): 11 s on 4 vCPUs (AMD EPYC 9R45).", "Our DFT code, HSE06 single point (24 atoms, 24 k-points): 1.8 min on 32 vCPUs (AMD EPYC).", "Our DFT code, r²SCAN single point with band energies (24 atoms, 32 k-points, bands at 4 k-points): 33 s on 4 vCPUs (AMD EPYC).", "Our DFT code, r²SCAN DFPT Γ-point phonons, permittivity and Born charges with their ground state (24 atoms, 30 k-points, further k-points of its own for the field's response): 2.3 min on 16 vCPUs (AMD EPYC).", "pydefect, finite-size charge corrections, 19 runs: 2 to 5 s each on 4 vCPUs, summing to 49 s.", "Its runs, timed or not, include those on the perfect crystal, and the semilocal search for the defect's structures."]}}